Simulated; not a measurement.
{"material": "amorphous SiO₂/largely crystalline HfO₂ with an oxide layer of 75% Mg and 25% Sc", "family": "dipole layers between amorphous silica and largely crystalline hafnia", "design": {"dopant": "Mg", "codopant": "Sc", "share": 25}, "added_cations_1e14_per_cm2": {"Mg": 5.44, "Sc": 1.81}, "method": "Learned potentials made this structure. NEP89 quenched the two films, and PET-MAD relaxed them, and then, with every mass set to 25 u, melted the middle of the stack at 5000 K, held it at 3200 K for 4.5 ps, cooled it to 1400 K in 9 ps and then to 100 K, and relaxed it. r²SCAN at 500 eV (PAW, Γ point, dipole correction) then relaxed it for up to 12 steps, towards 0.12 eV/Å. Atoms tagged 0 stayed where the potentials put them, and those tagged 2 moved as one body. The undoped stacks' and crystalline oxides' values were calculated beforehand in the DFT code, with the same PAW files. A threshold shift is the vacuum step of a blank, which is the same stack with a layer of HfO₂, less this stack's.", "check_against_measurements": "This method missed its check: for six elements, differences between mean shifts were 0.32 V off, where 0.25 was allowed and predicting no change gives 0.44. That supports a large change's direction, and not its size. The other quantities are unchecked. Measured with Sc alone, in other stacks: −0.05 V for a whole film of its oxide, with fixed charge taken out (Adachi et al., ECS Transactions 11(4), 157, 2007).", "limits": "There is no silicon channel, gate metal or fixed charge, and the layer was put at the interface by hand. The potentials have no explicit long-range electrostatics. PET-MAD's energies favour large dipoles more than r²SCAN's do, so it probably exaggerates differences between layers. The slab's free faces can set its gap. The melt's height is fixed by an assumed volume for each oxide, which the added thickness mostly repeats.", "note": "This is one small glass. Its step scatters from glass to glass by 0.6 to 1.2 V, depending on the layer, so only the mean of many is a prediction. A state's shares are as the DFT code divides it among the atoms, and another division would give other shares.", "zero_of_the_shifts": "The blank only adds HfO₂ to HfO₂, which should shift nothing, yet its vacuum step lies 0.26 ± 0.05 V from that of the stack with no layer, for an unknown cause. So the zero of these shifts is unsure by about that much, and those from the blank were mostly more negative than the measured ones.", "threshold_shift_of_all_cells_V": {"mean": -0.385, "standard_error": 0.079, "cells": 128, "mean_from_the_stack_with_no_layer": -0.121}, "r2SCAN": {"vacuum_step_hafnia_less_silica_eV": -2.341, "slab_gap_eV": 3.314, "highest_filled_state_shares": {"O": 0.95, "Si": 0.04, "Hf": 0.0, "Mg": 0.01, "Sc": 0.0}, "lowest_empty_state_shares": {"O": 0.4, "Si": 0.0, "Hf": 0.6, "Mg": 0.0, "Sc": 0.0}, "threshold_shift_V": 0.48, "largest_force_left_eV_per_angstrom": 0.094, "dopants": {"Mg": {"effective_coordination_number": 3.7, "oxygen_bond_angstrom": 1.983, "share_of_its_oxygens_on_Si": 0.7, "share_of_its_oxygens_on_Hf": 0.45}, "Sc": {"effective_coordination_number": 4.98, "oxygen_bond_angstrom": 2.106, "share_of_its_oxygens_on_Si": 0.56, "share_of_its_oxygens_on_Hf": 0.44}}, "Si_O_Si_bridges": 41, "oxygens_on_one_Si": 14, "O_O_bonds": 0}, "structure_from_the_learned_potentials": {"cell_angstrom": [10.5, 10.5, 28.0], "elements": "O O O O Si O Si O O O O O Si O O Si Si Si O Si Si O O O Si O Si O O Si O O O Si O O O O O Si Si O O Si O O O O O Si Si O O O O O O Si Si O Si O O O Si Si O O Si O O Si O Hf Hf O O O O O O O O O O O O Hf O O Hf Hf O O O Hf Hf O O Hf O Hf Hf O Hf Hf Hf Hf O O Hf O Hf O O O O O O O O O O Hf O O O O Hf Hf Hf Hf O O O O Hf O Hf O O Hf O O Mg O Mg O O Mg Mg Sc Mg Mg O Sc O O O O O", "tags": "01001111001000010100011011110001001000001110110010001011111100011010110121211222221112211222122211121112112111222212111121112122211212222221211111111111111111111", "positions_angstrom": [[7.958, 3.794, 7.528], [6.22, 8.962, 10.038], [5.118, 6.359, 5.228], [9.864, 5.05, 5.977], [2.965, 9.54, 9.534], [0.883, 2.716, 9.702], [3.333, 4.277, 10.867], [7.998, 0.63, 10.006], [9.252, 0.925, 7.679], [0.346, 1.408, 5.546], [4.909, 4.209, 11.353], [6.62, 9.999, 7.542], [1.799, 3.466, 8.49], [5.679, 4.941, 7.316], [5.818, 0.955, 5.368], [0.195, 8.279, 14.022], [1.825, 1.175, 6.224], [6.652, 7.526, 10.724], [1.164, 7.209, 6.434], [4.845, 2.131, 5.919], [5.746, 4.946, 5.684], [6.486, 3.507, 9.543], [5.246, 1.562, 11.058], [1.703, 10.051, 6.229], [0.946, 1.265, 10.459], [5.308, 6.925, 11.314], [9.11, 6.813, 12.099], [7.215, 3.058, 11.921], [5.318, 7.782, 7.557], [0.31, 5.913, 7.008], [3.46, 8.271, 5.883], [2.623, 3.209, 11.785], [8.858, 8.914, 8.708], [5.643, 9.071, 8.49], [3.243, 8.473, 10.727], [2.117, 8.838, 8.308], [7.311, 4.863, 5.219], [4.976, 3.59, 5.167], [1.847, 2.175, 7.512], [2.095, 8.552, 6.709], [8.958, 7.334, 9.166], [0.86, 9.629, 13.488], [2.82, 1.041, 13.669], [9.296, 1.217, 6.049], [1.166, 7.568, 15.123], [3.172, 3.875, 9.253], [4.357, 10.012, 8.808], [9.771, 6.56, 8.034], [7.4, 6.822, 9.458], [6.4, 3.652, 8.0], [5.002, 7.804, 5.957], [8.697, 2.614, 5.473], [9.626, 6.761, 10.552], [8.28, 0.032, 5.5], [0.039, 0.142, 9.758], [5.492, 2.356, 14.187], [2.92, 5.848, 10.948], [9.073, 0.041, 9.038], [6.732, 1.298, 14.258], [3.434, 7.191, 13.164], [6.719, 10.214, 5.904], [3.318, 1.574, 5.646], [5.481, 2.404, 7.429], [0.711, 1.291, 12.082], [1.229, 0.71, 13.551], [8.514, 4.124, 6.031], [2.448, 0.454, 10.289], [6.064, 8.851, 5.28], [5.949, 3.023, 10.959], [8.484, 5.664, 13.113], [1.253, 4.799, 7.741], [3.678, 7.13, 11.606], [6.281, 2.482, 21.009], [9.062, 9.496, 18.737], [7.746, 2.479, 22.402], [10.221, 9.562, 17.111], [9.754, 4.292, 19.079], [1.028, 5.982, 21.012], [1.028, 9.486, 21.009], [1.031, 2.485, 21.019], [9.004, 9.495, 20.811], [3.792, 7.736, 22.768], [7.33, 2.799, 17.657], [2.304, 4.124, 18.589], [2.663, 4.302, 15.082], [6.598, 4.227, 22.831], [3.755, 9.496, 20.812], [1.078, 0.7, 17.231], [4.867, 2.484, 16.995], [3.79, 4.234, 22.779], [5.168, 7.73, 21.302], [7.75, 5.979, 22.401], [0.02, 7.27, 12.759], [1.353, 7.735, 22.821], [9.006, 2.483, 20.82], [5.162, 0.732, 21.301], [6.011, 4.29, 17.121], [4.733, 5.997, 17.084], [7.713, 8.033, 18.607], [10.412, 0.735, 21.304], [4.926, 0.82, 19.145], [6.109, 7.556, 17.473], [3.583, 9.46, 18.648], [6.603, 7.73, 22.827], [3.407, 5.924, 18.653], [6.158, 0.9, 17.494], [7.75, 9.484, 22.398], [3.506, 2.498, 18.617], [10.274, 0.755, 19.147], [2.29, 9.511, 16.977], [2.5, 5.982, 22.398], [6.278, 9.481, 21.012], [2.499, 2.483, 22.406], [9.038, 4.234, 22.775], [2.412, 0.74, 18.814], [1.346, 0.732, 22.83], [0.521, 1.247, 14.915], [6.976, 7.588, 15.7], [7.775, 0.533, 18.591], [7.009, 4.808, 15.448], [9.037, 0.731, 22.776], [10.269, 7.766, 19.178], [4.872, 4.201, 19.075], [8.939, 6.16, 18.716], [6.595, 0.732, 22.827], [2.405, 7.755, 18.786], [3.788, 0.735, 22.775], [1.35, 4.236, 22.833], [10.415, 7.735, 21.299], [9.008, 2.412, 18.685], [1.008, 7.834, 17.216], [10.414, 4.232, 21.307], [7.16, 5.66, 18.04], [9.005, 5.985, 20.815], [9.042, 7.736, 22.768], [3.758, 5.98, 20.815], [2.499, 9.487, 22.396], [3.755, 2.487, 20.82], [5.162, 4.228, 21.306], [9.726, 6.645, 16.964], [6.279, 5.978, 21.016], [1.341, 4.141, 16.542], [4.864, 7.653, 19.187], [10.243, 2.357, 17.132], [2.576, 6.216, 14.537], [9.173, 8.301, 14.584], [3.484, 1.503, 11.867], [2.361, 2.251, 16.734], [5.23, 9.469, 17.366], [6.692, 0.249, 11.238], [7.396, 9.125, 14.545], [8.617, 6.239, 15.289], [9.666, 2.601, 15.225], [3.55, 2.481, 14.913], [6.846, 0.059, 13.196], [7.169, 3.997, 13.568], [1.978, 6.028, 17.039], [8.028, 2.307, 14.336], [7.756, 7.82, 11.915], [6.809, 0.376, 15.641], [10.177, 4.487, 15.47]]}, "structure_after_r2SCAN": {"cell_angstrom": [10.5, 10.5, 28.0], "elements": "O O O O Si O Si O O O O O Si O O Si Si Si O Si Si O O O Si O Si O O Si O O O Si O O O O O Si Si O O Si O O O O O Si Si O O O O O O Si Si O Si O O O Si Si O O Si O O Si O Hf Hf O O O O O O O O O O O O Hf O O Hf Hf O O O Hf Hf O O Hf O Hf Hf O Hf Hf Hf Hf O O Hf O Hf O O O O O O O O O O Hf O O O O Hf Hf Hf Hf O O O O Hf O Hf O O Hf O O Mg O Mg O O Mg Mg Sc Mg Mg O Sc O O O O O", "tags": "01001111001000010100011011110001001000001110110010001011111100011010110121211222221112211222122211121112112111222212111121112122211212222221211111111111111111111", "positions_angstrom": [[7.958, 3.794, 7.528], [6.221, 8.996, 10.029], [5.118, 6.359, 5.228], [9.864, 5.05, 5.977], [2.958, 9.572, 9.517], [0.86, 2.745, 9.677], [3.343, 4.382, 10.869], [7.95, 0.65, 9.962], [9.252, 0.925, 7.679], [0.346, 1.408, 5.546], [4.925, 4.306, 11.354], [6.62, 9.999, 7.542], [1.799, 3.466, 8.49], [5.679, 4.941, 7.316], [5.818, 0.955, 5.368], [0.232, 8.494, 13.919], [1.825, 1.175, 6.224], [6.683, 7.584, 10.716], [1.164, 7.209, 6.434], [4.845, 2.131, 5.919], [5.746, 4.946, 5.684], [6.482, 3.564, 9.542], [5.219, 1.653, 11.05], [1.703, 10.051, 6.229], [0.911, 1.296, 10.417], [5.354, 6.993, 11.349], [9.16, 6.95, 12.048], [7.219, 3.153, 11.902], [5.318, 7.782, 7.557], [0.31, 5.913, 7.008], [3.46, 8.271, 5.883], [2.637, 3.356, 11.833], [8.858, 8.914, 8.708], [5.643, 9.071, 8.49], [3.266, 8.556, 10.739], [2.117, 8.838, 8.308], [7.311, 4.863, 5.219], [4.976, 3.59, 5.167], [1.847, 2.175, 7.512], [2.095, 8.552, 6.709], [8.962, 7.343, 9.149], [0.89, 9.841, 13.393], [2.833, 1.233, 13.642], [9.296, 1.217, 6.049], [1.202, 7.864, 15.054], [3.155, 3.907, 9.279], [4.357, 10.012, 8.808], [9.771, 6.56, 8.034], [7.408, 6.833, 9.468], [6.4, 3.652, 8.0], [5.002, 7.804, 5.957], [8.697, 2.614, 5.473], [9.668, 6.801, 10.522], [8.28, 0.032, 5.5], [-0.013, 0.15, 9.797], [5.512, 2.611, 14.112], [2.962, 5.957, 10.93], [9.041, 0.046, 9.028], [6.78, 1.584, 14.16], [3.487, 7.344, 13.156], [6.719, 10.214, 5.904], [3.318, 1.574, 5.646], [5.481, 2.404, 7.429], [0.73, 1.458, 12.033], [1.25, 0.912, 13.503], [8.514, 4.124, 6.031], [2.416, 0.497, 10.24], [6.064, 8.851, 5.28], [5.942, 3.101, 10.955], [8.511, 5.824, 13.059], [1.253, 4.799, 7.741], [3.72, 7.225, 11.605], [6.228, 2.886, 20.853], [9.015, 9.891, 18.582], [7.692, 2.883, 22.246], [10.174, 9.92, 16.964], [9.718, 4.688, 18.928], [0.975, 6.386, 20.856], [0.975, 9.89, 20.853], [0.978, 2.889, 20.863], [8.95, 9.899, 20.655], [3.739, 8.14, 22.612], [7.28, 3.208, 17.56], [2.273, 4.489, 18.477], [2.682, 4.608, 15.044], [6.545, 4.631, 22.675], [3.702, 9.9, 20.656], [1.038, 1.055, 17.107], [4.834, 2.861, 16.846], [3.737, 4.638, 22.623], [5.115, 8.134, 21.146], [7.697, 6.383, 22.245], [0.062, 7.446, 12.696], [1.3, 8.138, 22.665], [8.953, 2.887, 20.664], [5.109, 1.136, 21.145], [5.964, 4.672, 16.98], [4.684, 6.392, 16.906], [7.676, 8.432, 18.424], [10.359, 1.139, 21.148], [4.904, 1.216, 18.999], [6.07, 7.947, 17.298], [3.554, 9.838, 18.492], [6.55, 8.134, 22.671], [3.384, 6.305, 18.507], [6.137, 1.3, 17.345], [7.697, 9.887, 22.242], [3.473, 2.859, 18.475], [10.244, 1.143, 18.992], [2.249, 9.879, 16.849], [2.447, 6.386, 22.242], [6.224, 9.885, 20.856], [2.446, 2.887, 22.25], [8.985, 4.638, 22.619], [2.382, 1.104, 18.697], [1.293, 1.136, 22.674], [0.513, 1.49, 14.834], [6.975, 7.911, 15.567], [7.754, 0.937, 18.433], [6.972, 5.131, 15.312], [8.984, 1.135, 22.62], [10.222, 8.16, 19.029], [4.83, 4.603, 18.926], [8.875, 6.554, 18.568], [6.542, 1.136, 22.671], [2.368, 8.132, 18.657], [3.735, 1.139, 22.619], [1.296, 4.64, 22.677], [10.362, 8.139, 21.143], [8.98, 2.808, 18.521], [0.97, 8.198, 17.107], [10.361, 4.635, 21.151], [7.1, 6.05, 17.897], [8.952, 6.389, 20.659], [8.989, 8.14, 22.612], [3.704, 6.384, 20.659], [2.446, 9.89, 22.24], [3.702, 2.891, 20.664], [5.109, 4.632, 21.15], [9.707, 6.974, 16.84], [6.226, 6.382, 20.86], [1.32, 4.48, 16.461], [4.827, 8.04, 19.032], [10.223, 2.748, 16.978], [2.677, 6.543, 14.642], [9.212, 8.536, 14.474], [3.445, 1.614, 11.802], [2.327, 2.594, 16.637], [5.19, 9.863, 17.214], [6.645, 0.32, 11.193], [7.495, 9.452, 14.49], [8.616, 6.49, 15.166], [9.728, 2.949, 15.022], [3.545, 2.79, 14.768], [6.917, 0.321, 13.136], [7.094, 4.257, 13.449], [1.963, 6.382, 16.927], [8.039, 2.634, 14.272], [7.815, 7.954, 11.852], [6.887, 0.694, 15.568], [10.186, 4.839, 15.335]]}, "run_times": ["melt and quench of 2 cells with the learned potential PET-MAD, 64 runs (161 atoms): 1,972 to 5,791 s each on 4 vCPUs (AMD EPYC, Intel Xeon).", "r²SCAN relaxation, 128 runs (161 atoms): 85 to 767 s each on 16 vCPUs (AMD EPYC, Intel Xeon).", "HSE06 single point, 4 runs (161 atoms): 411 to 1,130 s each on 16 vCPUs (AMD EPYC, Intel Xeon)."]}